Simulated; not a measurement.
{"series": "Interstitial Na at the 90° Shockley partial (single period) in diamond-cubic elements", "what_changes": "the host", "about": "These values are gathered from the members' own records, and the series may have further members that aren't given here. A pair of members is compared in the methods that have both. The methods disagree on it if two put it in opposite orders, each by more than any stated margin, and it's otherwise too close to tell if one is within that margin. Signs are counted likewise. A percentage is null where the mean size is within the margin. Agreement between methods doesn't show that they're right.", "quantities": [{"quantity": "the binding energy at the best place found, with the Fermi level at mid-gap unless a note says otherwise, in eV (positive for attraction)", "methods_and_checks": ["Plane-wave PAW DFT, on periodic arrays of dislocations 1 to 4 nm apart. r²SCAN relaxed the structures, and the other methods are single points. This kind of calculation missed its small check against measurements. In Si, r²SCAN binds neutral O 44% and neutral B 90% more strongly than measured, and neutral Au 53% more weakly, though measurements average over sites. A weaker check of sites, mostly against images of nitride alloys, passed with 9 of 10: in eight cases in GaN, AlN and diamond (four from one experiment) r²SCAN puts the solute on the observed side of the core, as its size alone would, and in GaN it picks the dislocation that gathers more Al, but not the one that gathers more Mg. Binding energies in other hosts, and the charge levels, are unchecked."], "members": [{"member": "Si", "note": "Its charge is +1 at the core and +1 in the perfect crystal. Its record lists doubts.", "r²SCAN": 1.34, "HSE06": 1.31, "dielectric-dependent r²SCAN hybrid": 1.34}, {"member": "Ge", "note": "Its charge is +1 at the core and +1 in the perfect crystal. Its record lists doubts.", "r²SCAN": 1.04, "HSE06": 1.04, "dielectric-dependent r²SCAN hybrid": 1.04}], "agreement": {"margin": 0.03, "all methods": {"on_each_member's_sign": {"agree": 2, "disagree": 0}, "on_each_pair's_order": {"agree": 1, "disagree": 0}}, "HSE06 against r²SCAN": {"on_each_member's_sign": {"agree": 2, "disagree": 0}, "on_each_pair's_order": {"agree": 1, "disagree": 0}, "mean_difference": -0.015, "mean_absolute_difference_as_percent_of_the_mean_size": 1.3, "mean_absolute_difference_in_changes_between_members_as_percent_of_their_mean_size": 10.0}, "dielectric-dependent r²SCAN hybrid against r²SCAN": {"on_each_member's_sign": {"agree": 2, "disagree": 0}, "on_each_pair's_order": {"agree": 1, "disagree": 0}, "mean_difference": 0.0, "mean_absolute_difference_as_percent_of_the_mean_size": 0.0, "mean_absolute_difference_in_changes_between_members_as_percent_of_their_mean_size": 0.0}}}]}